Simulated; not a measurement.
{"formula": "MoCr5Rh6", "space_group": "P2/m", "property": "relaxed structure and formation energy", "method": {"name": "r²SCAN", "program": "dft", "known_error": "On magnetic metals in our tests, it missed measured formation enthalpies by 0.08 eV per atom and volumes by 2% on average. Its competing phases and elements may have used any of our builds. Put on one zero, their energies agreed within 0.13 meV per atom in nine of ten, but about one magnetic run in fifty ended in another state."}, "notes": ["A learned potential took the relaxation's first steps, and DFT finished it. No distortion of lower symmetry was looked for, except any that an order of spins or orbitals brings, so the crystal may be unstable against one.", "In our tests the cohesive energies of 22 transition metals missed by 0.4 eV per atom on average, and a compound carries its elements' errors in proportion.", "The states at the Fermi level are averaged over about 0.1 eV.", "A label such as Cr1 counts that element's sites, in the structure's order.", "The formation energy is relative to bcc Mo, antiferromagnetic bcc Cr and fcc Rh.", "Our list of phases has no other structure of this formula, so none was compared.", "r²SCAN puts the magnetic metals Cr, Fe and Co too low in energy beside many of their compounds, so one that has been made can seem unstable, most of all where that element is among its competing phases. In our tests, the formation energies of CoSb, Co₂P, Zr₂Co, HfCo₂, FeGe, FeSi and Cr₃Si lay about 0.1 to 0.2 eV per atom above measured ones, but those of Pt's alloys with Cr or Fe (CrPt₃, FePt, FePt₃ and Fe₃Pt) lay about as far below.", "r²SCAN can give a metal moments that are too large, or that the real one lacks, and can choose the wrong order.", "r²SCAN's large moments on Cr made several metals' volumes over 5% too large in our tests."], "structure": {"cell": {"a": 4.594, "b": 5.465, "c": 6.593, "beta": 92.53}, "sites": [["Mo", "1a", 0, 0, 0], ["Cr", "1b", 0, 0.5, 0], ["Cr", "2m", 0.3431, 0, 0.6621], ["Cr", "2n", 0.3387, 0.5, 0.6687], ["Rh", "2j", 0.5, 0.2495, 0], ["Rh", "4o", 0.1589, 0.2503, 0.3313]], "relaxed_in": "r²SCAN", "before_relaxation": {"source": "a calculated one from the Alexandria database", "space_group": "P2/m", "cell": {"a": 4.6, "b": 5.382, "c": 6.544, "beta": 91.19}, "sites": [["Mo", "1a", 0, 0, 0], ["Cr", "1b", 0, 0.5, 0], ["Cr", "2m", 0.3324, 0, 0.6645], ["Cr", "2n", 0.3271, 0.5, 0.6733], ["Rh", "2j", 0.5, 0.2538, 0], ["Rh", "4o", 0.176, 0.2518, 0.3388]]}}, "values": {"formation_energy_eV_per_atom": -0.143, "energy_above_hull_meV_per_atom": 27, "cohesive_energy_eV_per_atom": 4.79, "band_gap_eV": 0.0, "states_at_fermi_level_per_eV_per_atom": 0.84, "unenhanced_sommerfeld_coefficient_mJ_per_K2_per_mol_of_atoms": 1.99, "density_g_per_cm3": 9.77, "volume_Å3_per_atom": 13.78, "magnetic_order": "antiferromagnetic", "kind_of_order_is_decided_in_this_method": true, "net_moment_μB_per_formula_unit": 0.0, "dimensions_of_bonding": 3, "is_polar": false, "nearest_neighbours_Å": {"Cr–Cr": 2.63, "Cr–Rh": 2.65, "Mo–Rh": 2.65}, "neighbours": {"Mo": "8 Rh (4 at 2.65 and 4 at 2.67 Å) and 4 Cr (2 at 2.73 and 2 at 2.79 Å) [cuboctahedron]", "Cr1": "8 Rh (4 at 2.65 and 4 at 2.67 Å), 2 Mo at 2.73 Å and 2 Cr at 2.74 Å [cuboctahedron]", "Cr2": "3 Cr (1 at 2.63 and 2 at 2.73 Å), 8 Rh (2 at 2.66 and 6 at 2.68 Å) and 1 Mo at 2.79 Å [cuboctahedron]", "Cr3": "8 Rh (4 at 2.66, 2 at 2.68 and 2 at 2.71 Å) and 4 Cr (3 at 2.73 and 1 at 2.74 Å) [cuboctahedron]", "Rh1": "6 Cr (2 at 2.66, 2 at 2.67 and 2 at 2.68 Å), 2 Mo at 2.67 Å and 4 Rh (1 at 2.73 and 3 at 2.74 Å) [cuboctahedron]", "Rh2": "7 Cr at 2.65 to 2.71 Å, 1 Mo at 2.65 Å and 4 Rh (1 at 2.71, 1 at 2.73 and 2 at 2.74 Å) [cuboctahedron]"}, "lowest_mixture_of_other_formulas": [{"formula": "CrRh", "space_group": "Pmma", "share_of_atoms": 0.667, "formation_energy_eV_per_atom": -0.159, "structure_is_by_analogy": true}, {"formula": "MoRh2", "space_group": "Pnma", "share_of_atoms": 0.25, "formation_energy_eV_per_atom": -0.256, "structure_is_from": "Alexandria"}, {"formula": "Cr", "share_of_atoms": 0.083}], "energy_above_that_mixture_meV_per_atom": 27}, "notes_on_the_results": {"notes": ["The hull is built from a list of measured and predicted phases of these elements, in the same method. Most of those were relaxed by a learned potential and then loosely by DFT, which in a few left the potential's cell as it was. Where a further search of such a phase's structure and magnetic order ended lower and lowers the hull, that result counts."]}, "run_times": {"relaxation_and_ground_state": ["The learned potential PET-OMat, first guess at the structure, which DFT may not use (12 atoms): 16 s on 4 vCPUs (Intel Xeon).", "r²SCAN single point (12 atoms, 60 k-points, spin-polarised): 34 s on 4 vCPUs (AMD EPYC).", "r²SCAN single point, 2 runs (12 atoms, spin-polarised, light settings): 24 s (288 k-points) and 42 s (280 k-points) on 16 vCPUs.", "r²SCAN relaxation, 4 runs (spin-polarised): from 31 s (12 atoms, 240 k-points, 8 steps) to 87 s (12 atoms, 540 k-points, 5 steps) on 16 vCPUs, summing to 3.8 min.", "r²SCAN single point (12 atoms, 280 k-points, light settings): 32 s on 4 vCPUs (Intel Xeon).", "r²SCAN single point, 48 runs (spin-polarised): from 10 s (12 atoms, 288 k-points, light settings) to 2.2 min (24 atoms, 144 k-points, light settings) on 16 vCPUs, summing to 25 min.", "r²SCAN single point with band energies (24 atoms, 280 k-points, bands at 176 k-points, spin-polarised): 1.8 min on 16 vCPUs (AMD EPYC).", "Together these used 8.4 vCPU-hours."]}}